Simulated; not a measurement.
{"formula": "NH4Ge3O4(BO4)", "space_group": "P-1", "property": "Bader charges", "method": {"name": "r²SCAN, with Bader's analysis of the density", "program": "our DFT code", "known_error": "In our tests on over 100 crystals, our DFT code's and VASP's mean charges of an element differed by 0.01 e in the median, and by about 0.3 e at most, in perchlorates, where our DFT code's match a calculation with all the electrons."}, "notes": ["Sites are numbered by element in the order of the structure's list, and are given only where an element's atoms differ by 0.05 e or more.", "A Bader charge is not an oxidation state: in a salt it's usually smaller, and in an alloy it also counts how the atoms share the space.", "Our own script averages the atoms' charges, and gives any maximum of the density on a bond between two like atoms of a non-metal or metalloid to those atoms.", "The remaining notes are on the crystal's structure and ground state.", "The gap in r²SCAN is typically 20 to 30% too narrow, by our tests."], "structure": {"cell": {"a": 7.08, "b": 7.409, "c": 7.672, "alpha": 101.88, "beta": 103.1, "gamma": 105.56}, "sites": [["N", "2i", 0.1933, 0.3372, 0.3302], ["H", "2i", 0.036, 0.2681, 0.289], ["H", "2i", 0.2482, 0.3138, 0.2174], ["H", "2i", 0.2251, 0.4848, 0.3892], ["H", "2i", 0.2605, 0.2769, 0.4246], ["Ge", "2i", 0.2251, 0.215, 0.8007], ["Ge", "2i", 0.2478, 0.8446, 0.2657], ["Ge", "2i", 0.3415, 0.6668, 0.897], ["B", "2i", 0.3426, 0.8977, 0.6442], ["O", "2i", 0.019, 0.8942, 0.1845], ["O", "2i", 0.2418, 0.4327, 0.7372], ["O", "2i", 0.2476, 0.6503, 0.0874], ["O", "2i", 0.2504, 0.8178, 0.7798], ["O", "2i", 0.2547, 0.7523, 0.458], ["O", "2i", 0.2891, 0.0746, 0.629], ["O", "2i", 0.3897, 0.2765, 0.0294], ["O", "2i", 0.4361, 0.0604, 0.2916]], "relaxed_in": "r²SCAN", "starting_structure": "a measured one from the Crystallography Open Database"}, "values": {"mean_charges_e": {"N": -1.17, "H": 0.51, "Ge": 2.52, "B": 2.44, "O": -1.36}, "charges_of_unlike_sites_e": {"O1": -1.29, "O2": -1.29, "O3": -1.3, "O4": -1.41, "O5": -1.41, "O6": -1.43, "O7": -1.29, "O8": -1.43}, "mean_basin_volumes_Å3": {"N": 15.9, "H": 2.7, "Ge": 7.7, "B": 1.2, "O": 16.0}}, "ground_state": {"method": "r²SCAN", "program": "our DFT code", "energy_above_hull_meV_per_atom": 7, "magnetic_order": "none"}, "run_times": {"this_property": ["Our DFT code, r²SCAN single point with Bader charges (34 atoms, 120 k-points): 23 s on 16 vCPUs (AMD EPYC)."]}}